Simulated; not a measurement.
{"formula": "C16H11Cl2NO4", "space_group": "P-1", "property": "effective masses", "method": {"name": "r²SCAN+rVV10 without spin–orbit coupling or phonons, as the bare bands' conductivity masses, averaged over each edge's carriers at 300 K", "program": "The DFT code and BoltzTraP2 26.3.1"}, "notes": ["A carrier's mass is the harmonic mean over directions.", "The distance to the next band is the least at one k-point, among the states within 0.1 eV of the edge.", "A density-of-states mass gives the effective density of states at 300 K, and can lie under the conductivity mass where a band isn't parabolic.", "Values are capped at 50 mₑ. A heavier mass is only rough, and the interpolation's noise can make it far too light.", "Coordinates of k are in the reciprocal axes of the conventional cell.", "The remaining notes are on the crystal's structure and ground state.", "In a crystal of molecules, the gap in r²SCAN+rVV10 was typically 35 to 45% narrower than by G₀W₀ in our tests."], "caution": "The crystal's structure or ground state is in some doubt; see the notes after the results.", "structure": {"cell": {"a": 7.728, "b": 8.028, "c": 12.242, "alpha": 86.01, "beta": 81.74, "gamma": 72.16}, "sites": [["C", "2i", -0.033, 0.2979, 0.1123], ["C", "2i", 0.1282, 0.7477, 0.0905], ["C", "2i", 0.0573, 0.2194, 0.9191], ["C", "2i", 0.1009, 0.2404, 0.0233], ["C", "2i", 0.1264, 0.8773, 0.6203], ["C", "2i", 0.2158, 0.6655, 0.9018], ["C", "2i", 0.19, 0.4601, 0.3865], ["C", "2i", 0.2645, 0.69, 0.0028], ["C", "2i", 0.2014, 0.1834, 0.8224], ["C", "2i", 0.2789, 1, 0.4717], ["C", "2i", 0.2959, 0.1524, 0.4095], ["C", "2i", 0.3338, 0.341, 0.6763], ["C", "2i", 0.3973, 0.838, 0.4414], ["C", "2i", 0.4272, 0.1381, 0.318], ["C", "2i", 0.4505, 0.0252, 0.7114], ["C", "2i", 0.465, 0.1746, 0.6487], ["H", "2i", 0.0057, 0.3165, 0.191], ["H", "2i", 0.0113, 0.9249, 0.6839], ["H", "2i", 0.0838, 0.5674, 0.4278], ["H", "2i", 0.0985, 0.7877, 0.5671], ["H", "2i", 0.1636, 0.4541, 0.3018], ["H", "2i", 0.3205, 0.6188, 0.8326], ["H", "2i", 0.2495, 0.8103, 0.6581], ["H", "2i", 0.3247, 0.4779, 0.3866], ["H", "2i", 0.4062, 0.6655, 0.0144], ["H", "2i", 0.3908, 0.7201, 0.4882], ["H", "2i", 0.4405, 0.252, 0.2692], ["O", "2i", 0.147, 0.0295, 0.5588], ["O", "2i", 0.1794, 0.3041, 0.4474], ["O", "2i", 0.198, 0.3353, 0.7639], ["O", "2i", 0.3266, 0.4835, 0.6342], ["N", "2i", 0.3171, 0.0342, 0.8014], ["Cl", "2i", 0.1932, 0.7829, 0.2146], ["Cl", "2i", 0.3283, 0.1952, 0.0426]], "relaxed_in": "r²SCAN+rVV10", "starting_structure": "a measured one from the Crystallography Open Database"}, "values": {"electron_mass_mₑ": 13, "electron_masses_by_direction_mₑ": {"at 2° from b": 6.5, "at 7° from the normal to the bc plane": 19, "at 7° from c": "over 50"}, "electron_density_of_states_mass_mₑ": 7.7, "effective_density_of_conduction_states_at_300_K_per_cm3": 5.3e+20, "conduction_bottom_at": "zone-boundary point k = (0.5, 0, 0.5)", "distance_to_the_next_conduction_band_eV": 0.01, "hole_mass_mₑ": 12, "hole_masses_by_direction_mₑ": {"along a": 4.1, "at 8° from the normal to the ac plane": "over 50", "at 6° from the normal to the ab plane": "over 50"}, "hole_density_of_states_mass_mₑ": 10, "effective_density_of_valence_states_at_300_K_per_cm3": 8.2e+20, "valence_top_at": "zone-boundary point k = (0.5, 0, 0)", "distance_to_the_next_valence_band_eV": 0.18}, "ground_state": {"method": "r²SCAN+rVV10", "program": "dft", "energy_above_hull_meV_per_atom": 311, "magnetic_order": "none"}, "notes_on_the_results": {"notes": ["Electrons, whose edge lies at the zone-boundary point k = (0.5, 0, 0.5): 6.48 mₑ at 2° from b, 19.1 at 7° from the normal to the bc plane and 59 at 7° from c, with a harmonic mean of 13.4. Their density-of-states mass, with all bands and valleys, is 7.66 mₑ. At the edge's own wavevector, the next band lies 0.14 eV higher. Among the states within 0.1 eV of the edge, that vertical distance falls to about 0.01 eV.", "The valence band comes within 0.02 eV of its top at the zone-boundary point k = (0.5, 0, 0.5) too.", "Holes, whose edge lies at the zone-boundary point k = (0.5, 0, 0): 4.14 mₑ along a, 420 at 8° from the normal to the ac plane and 660 at 6° from the normal to the ab plane, with a harmonic mean of 12.2. Their band comes within 0.02 eV of that edge at the zone-boundary point k = (0.5, 0, 0.5), where the gap counts as direct. Their density-of-states mass, with all bands and valleys, is 10.2 mₑ. At the edge's own wavevector, the next band lies 0.29 eV lower. Among the states within 0.1 eV of the edge, that vertical distance falls to about 0.18 eV.", "The remaining notes are on the crystal's structure and ground state.", "The crystal's relaxation moved far from the starting structure.", "Its volume ends 9% smaller than in the measured structure from which it began. The calculation leaves out thermal and zero-point expansion."], "on_the_method": {"known_error": "We have no test on crystals of molecules or on bands as narrow as its electrons' and holes', whose masses depend strongly on the functional, and whose real carriers often hop as small polarons."}}, "run_times": {"this_property": ["r²SCAN+rVV10 single point with band energies, 5 runs (68 atoms, 18 k-points): from 18 s (bands at 1 k-point) to 2.2 min (bands at 320 k-points) on 16 vCPUs, summing to 5.6 min.", "BoltzTraP2, band interpolation and Boltzmann transport (68 atoms, 6 bands, 250 irreducible k-points): 3 s on 4 vCPUs (AMD EPYC).", "Together these used 90 vCPU-minutes."]}}